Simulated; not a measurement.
{"formula": "YNbPt2Sn2", "space_group": "Pmn2_1", "property": "electric field gradients and quadrupole couplings", "method": {"name": "r²SCAN", "program": "dft", "known_error": "In our tests on 74 crystals, 83 quadrupole couplings of various elements lay typically 10% from the measured ones, and within 25% four times in five, though small ones can be far off."}, "notes": ["The gradients are for atoms at rest. Vzz is the tensor's principal value of largest size. A coupling is the size of eQVzz/h, for the isotope's tabulated quadrupole moment Q (Stone, IAEA, INDC(NDS)-0833, 2021). A site's number counts its element's sites in the structure's order.", "Spin–orbit coupling is left out, which can move the gradients at and beside Pt and Sn. In our tests it moved some heavy elements' by next to nothing, and Bi's in Bi₂Se₃ by over half.", "The remaining notes are on the crystal's structure and ground state.", "In an intermetallic compound, boride, carbide or silicide of a transition metal, the gap in r²SCAN can be too wide as well as too narrow."], "caution": "Some of these results are doubtful; see the notes after them.", "values": {"sites": {"Y": {"Vzz_1e21_V_per_m2": 2.12, "asymmetry": 0.87}, "Nb": {"Vzz_1e21_V_per_m2": 1.96, "asymmetry": 0.92, "Vzz_axis": "at 73° to its shortest bond (to Pt)", "isotope": "93Nb", "quadrupole_coupling_size_MHz": 15.1, "highest_NQR_line_MHz": 2.34}, "Pt1": {"Vzz_1e21_V_per_m2": null}, "Pt2": {"Vzz_1e21_V_per_m2": null}, "Sn1": {"Vzz_1e21_V_per_m2": 2.47, "asymmetry": 0.67}, "Sn2": {"Vzz_1e21_V_per_m2": -2.32, "asymmetry": 0.63}}}, "structure": {"cell": {"a": 4.521, "b": 9.077, "c": 6.426}, "sites": [["Y", "2a", 0, 0.1232, 0], ["Nb", "2a", 0, 0.6225, 0.0083], ["Pt", "2a", 0, 0.3892, 0.2689], ["Pt", "2a", 0, 0.8545, 0.2358], ["Sn", "2a", 0, 0.1292, 0.4931], ["Sn", "2a", 0, 0.6243, 0.5191]], "relaxed_in": "r²SCAN", "starting_structure": "a calculated one from the Open Quantum Materials Database"}, "ground_state": {"method": "r²SCAN", "program": "dft", "energy_above_hull_meV_per_atom": 0, "magnetic_order": "none"}, "notes_on_the_results": {"notes": ["In 10²¹ V/m², Vzz comes out as +3.95 (asymmetry 0.62) at Pt1 and +14.2 (asymmetry 0.37) at Pt2. That isn't given as a value, since it's what is left of large parts that cancel, on which our codes have disagreed.", "By Löwdin's projections, Nb's d orbitals hold 4.14 electrons, and dxy + dx²−y² − (dxz + dyz)/2 − dz² is +0.08, with z along the axis of Vzz. These counts move charge from anions to cations, so they compare only between sites with like neighbours, and to about 0.03 electron. A positive imbalance makes Vzz more positive, but uneven p orbitals, which aren't counted, often outweigh it.", "Where the asymmetry is near 1, Vzz's sign and axis say little."]}, "run_times": {"this_property": ["r²SCAN single point with electric field gradients (12 atoms, 140 k-points): 32 s on 4 vCPUs (AMD EPYC).", "r²SCAN single point (12 atoms, 140 k-points): 43 s on 4 vCPUs (AMD EPYC).", "Together these used 5.0 vCPU-minutes."]}}